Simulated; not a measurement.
{"formula": "Nb4NiGa", "space_group": "P4/mcc", "property": "optical response and colour of a metal", "method": {"name": "r²SCAN", "program": "dft", "known_error": "In our tests on 21 metals, its reflectance near 633 nm missed the measured one by 4 percentage points in the median, but by 19 to 28 in copper, TiN and AuAl₂, and in an earlier test by 38 in VN."}, "notes": ["The spectrum is that of independent particles, without local fields or spin–orbit coupling. The free electrons' damping isn't calculated, but taken as 0.1 eV. The transitions between bands are smeared by 0.1 eV, and their lifetimes, which would smooth peaks and dips, are left out.", "A reflectance is a flat surface's at normal incidence, and the colour is that of its mirror reflection in daylight. They and ε are means over polarisations. The film is free-standing and has that mean ε, and the sunlight is AM1.5G. The sphere is far smaller than the wavelength, and a value for a range is a mean over photon energy.", "The lowest plasmon is taken as the first energy at which ε₁ rises through zero with an ε₂ under 2, or under 5 if that zero is sharp. The strongest peak of energy loss can lie far higher. Over 8 eV ε₁ often grazes zero, so the plasmon can be many eV wide, and another zero could have counted. Its energy hasn't been tested against measurement."], "values": {"unscreened_plasma_energy_of_free_electrons_eV": 2.48, "least_unscreened_plasma_energy_over_polarisations_eV": 2.25, "polarisation_of_plasmon_and_onset": "along c", "lowest_plasmon_eV": 18.77, "interband_onset_eV": null, "reflectance_percent": {"450 nm": 52, "550 nm": 57, "633 nm": 61, "650 nm": 62}, "permittivity_at_633_nm": {"ε1": -2.5, "ε2": 30}, "interband_ε2": {"0.5 eV": 80, "0.75 eV": 57, "1 eV": 51, "1.25 eV": 48, "1.5 eV": 35, "2 eV": 28, "3 eV": 19, "5 eV": 10}, "plasmonic_quality_−ε1/ε2_at_633_nm": 0.08, "colour_CIELAB": {"L*": 81, "a*": 1, "b*": 4, "C*": 5}, "sunlight_absorbed_by_an_opaque_piece_percent": 39, "daylight_through_a_10_nm_film_percent": 18, "width_of_hyperbolic_range_eV": 0.0, "absorption_of_a_small_sphere_in_water_um2_per_um3": {"400 to 700 nm": 12, "700 to 1350 nm": 3.5}, "mean_interband_ε2_from_800_to_2500_nm": 52}, "structure": {"cell": {"a": 6.268, "c": 4.995}, "sites": [["Nb", "8m", 0.1454, 0.3349, 0], ["Ni", "2a", 0, 0, 0.25], ["Ga", "2c", 0.5, 0.5, 0.25]], "relaxed_in": "r²SCAN", "starting_structure": "a calculated one from the Alexandria database"}, "ground_state": {"method": "r²SCAN", "program": "dft", "energy_above_hull_meV_per_atom": 28, "magnetic_order": "none"}, "notes_on_the_results": {"notes": ["The free electrons' plasma energy is 2.48 eV (2.2 across c and 2.9 along c). The plasmon is given for light polarised along c, where the crystal conducts best. That polarisation's ε₁ first rises through zero at 0.52 eV, but with an ε₂ of 77 that is too damped to count as a plasmon. The lowest zero that is sharp, or has little loss, is the plasmon at 18.77 eV.", "For light polarised along c, the ε₂ of the transitions between bands is already over 1 at 0.3 eV, the lowest energy that is looked at, so no onset is given. A clear window, in which it stays under 1 just above the plasmon, is looked for only where the plasmon lies under 5 eV.", "The absorption of a small sphere of it in water has no strong, clear peak between 0.5 and 5 eV, but rises to 52 μm² per μm³ by 5 eV. The sphere's plasmon needs ε₁ near −3.5 and a small ε₂.", "From 1.21 eV to 1.92 eV, ε₁ is negative for one polarisation and positive for another, and that is the widest of several such stretches. But to count as hyperbolic it has to be larger in size than ε₂ in both, and no such range is 0.05 eV wide. Within that stretch it comes nearest at 1.63 eV, where ε is 5.0 + 34i across c and −5.9 + 37i along c."]}, "run_times": {"this_property": ["r²SCAN single point with independent-particle optics (12 atoms, 300 k-points, 150-point k-mesh for the optics, 195 bands, k·p interpolation between the k-points): 2.1 min on 4 vCPUs (AMD EPYC)."]}}